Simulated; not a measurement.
{"formula": "Dy2B4C", "space_group": "Immm", "property": "Seebeck coefficient against doping and temperature", "of": {"carriers": "holes"}, "method": {"name": "Boltzmann equation at a constant relaxation time, on HSE06's bands without spin–orbit coupling, as our own script fitted them to its levels and r²SCAN's", "program": "Our DFT code and BoltzTraP2 26.3.1", "known_error": "In our tests on five undoped semimetals at 300 K, it had the wrong sign in two, and missed the measured coefficients by 8 to 79 μV/K, while it gave another, Fe₂VAl, a false gap of about 1 eV. In later tests with our DFT code on ScAs and WSi₂, whose bands overlap by over 1 eV, it had the right signs, and missed their small coefficients by up to 7 μV/K. Our only test on a doped crystal whose bands overlap by over 0.1 eV in r²SCAN was Cu₃SbSe₄, which is really a semiconductor, and there it missed measured coefficients by up to 370 μV/K. Those tests were with spin–orbit coupling."}, "notes": ["Each mass is that of one parabolic band with as many holes and the same conductivity or Seebeck coefficient. Those are of the holes alone, and count the undoped crystal's own among them. The Seebeck mass is null where no such band was found.", "The values without an axis are for grains of all orientations side by side.", "While one sign of carrier conducts, the coefficient depends on how the relaxation time changes with energy, and not on its length. The second set of values has scattering in proportion to the density of states, which in doped crystals missed measurements by more, nearly always falling short, and sometimes had the wrong sign. Among undoped semimetals it had the measured sign in CoSi, NbP, NbAs, TaAs and ScAs, but on r²SCAN's bands not in Fe₂VAl.", "Doping only moves the Fermi level in the static crystal's bands, which is crude at 10²¹ per cm³. Phonon drag and polarons are left out, and whether the crystal can be so doped or so heated isn't calculated.", "The remaining notes are on the crystal's structure and ground state.", "Dy is calculated as trivalent, with its 4f electrons held in the core, so their moment and levels are left out. Its PAW file is pslibrary's, regenerated with an added f projector that was set by agreement with VASP."], "caution": "Some of these results are doubtful; see the notes after them.", "structure": {"cell": {"a": 3.274, "b": 6.57, "c": 7.534}, "sites": [["Dy", "4i", 0, 0, 0.234], ["B", "4g", 0, 0.3656, 0], ["B", "4h", 0, 0.2734, 0.5], ["C", "2b", 0, 0.5, 0.5]], "relaxed_in": "r²SCAN", "starting_structure": "a calculated one from the Materials Project"}, "values": {"seebeck_coefficient_microvolt_per_K": null}, "ground_state": {"method": "r²SCAN", "program": "our DFT code", "energy_above_hull_meV_per_atom": 0, "magnetic_order_without_4f_moments": "none"}, "notes_on_the_results": {"notes": ["The interpolation misses further points by about 15 meV and puts a band edge 56 meV beyond every calculated level, which is more than our check allows. So the figures are only a guide, and aren't counted as this crystal's values.", "The bands are r²SCAN's, corrected by a fit to HSE06's own levels at 98 k-points. Near the edges the fit misses a point that is left out of it by about 19 meV, on average.", "The bands have an overlap of 1.61 eV, against an overlap of 1.49 eV in r²SCAN. A narrow gap or an overlap can change much with the method, and these results with it. The 4f electrons of Dy are held in the core. That leaves out their moments, which would scatter the carriers, and their levels, which may lie in the gap and trap them.", "Within 0.3 eV of their top, the valence bands have maxima at a point near k = (0, 0.27, 0.41) (4 valleys), at a point near k = (0.12, 0.57, 0.02) (4 valleys, 0.15 eV lower) and at a point near k = (0.12, 0.52, 0.12) (8 valleys, 0.22 eV lower). Here k is in the reciprocal axes of the conventional cell. Valleys with a barrier of under 15 meV between them count as one.", "These bands leave out spin–orbit coupling, which our DFT code can't give with the PAW files that we made to hold 4f in the core. It would change the coefficient wherever it splits or moves a band's edge. In VASP's r²SCAN, the bands have an overlap of 1.49 eV with it, and an overlap of 1.40 eV without.", "BoltzTraP2 interpolated the bands from 619 k-points that symmetry leaves distinct, and misses further points in and around the overlap by about 15 meV.", "If the real crystal has a gap, even HSE06 may leave it too narrow or closed, since the structure was relaxed without one, which can move the bonds that set it.", "The undoped crystal's own electrons and holes change the coefficient by 10 μV/K or more up to 10²¹ per cm³ at 300 K, up to 10²¹ at 600 K and up to 10²¹ at 900 K, and the second set's often at heavier doping and lower temperature too. Those values, of which some even have their sign reversed, hang on the overlap, and on giving electrons and holes the same relaxation time.", "The undoped values hang on the overlap, and the coefficient above all on the assumption that electrons and holes have the same relaxation time.", "No doping that was calculated gives the coefficient the carriers' own sign, so they have no power factor."]}, "run_times": {"this_property": ["Our DFT code, r²SCAN single point with band energies, 5 runs (7 atoms, 800 k-points): from 14 s (bands at 11 k-points) to 26 s (bands at 264 k-points) on 4 vCPUs (Intel Xeon), summing to 95 s.", "Our DFT code, r²SCAN single point with band energies (7 atoms, 800 k-points, bands at 296 k-points): 17 s on 16 vCPUs (Intel Xeon).", "Gaussian-process model of a hybrid's correction to the bands, 4 runs: 1 s each on 4 vCPUs (AMD EPYC), summing to 4 s.", "Our DFT code, HSE06 single point with band energies, 3 runs (7 atoms, 135 k-points, light settings): from 75 s (bands at 20 k-points) to 4.7 min (bands at 28 k-points) on 16 vCPUs, summing to 8.1 min.", "BoltzTraP2, band interpolation and Boltzmann transport (7 atoms, 7 bands, 619 irreducible k-points): 8 s on 4 vCPUs (AMD EPYC).", "BoltzTraP2, band interpolation and search for valleys (7 atoms, 7 bands, 619 irreducible k-points): 5 s on 4 vCPUs (AMD EPYC).", "Together these used 2.4 vCPU-hours."]}}